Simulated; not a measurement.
{"material": "Al₃Sc(111) on TaN-ended TaN(11−21) (ε-TaN structure)", "family": "metal films on ceramics with which they would react", "design": {"metal": "Al3Sc(111)", "substrate": "epsilon-TaN(11-21):TaN"}, "interface": "Al₃Sc(111) on TaN-ended TaN(11−21) (ε-TaN structure)", "metal_structure": "L1₂", "model": "A clean film on a clean face, at 0 K. It is strained to a common cell with at least six of its atoms to a layer, and never to a smaller one or a multiple of that, even where the two lattices match, so it usually meets the face at many different sites. The work of adhesion is the work to part them, or twice the metal's surface energy if that is less. The contact angle follows from it by the Young–Dupré equation.", "method": "r²SCAN+rVV10 with PAW at 450 eV, in the DFT code. The learned potential PET-MAD searched for the face's reconstruction and the film's placing, and DFT relaxed the lowest that it found, with the ceramic's lower half held and the film's outer layers rigid. There is no dipole correction. Each material's crystal and surface energy, and an insulator's band edges, were calculated once beforehand, and aren't among this design's timed runs.", "check_against_measurements": {"summary": "This method failed its check. On 45 pairs that would react, changes in the work of adhesion were 1.3 J/m² from those of liquid drops, mostly read at second hand, where 0.45 was allowed and predicting none gives 0.94. Under half of the large changes had the right sign. The drops' works were divided by 0.78, for temperature. A real drop lies on the products of its reaction, while this film lies on the unreacted crystal. The angle was not scored, and the height and any barrier are unchecked.", "properties": {}}, "warnings": ["This face's ending names its highest atoms, or an ionic crystal's highest cation, which needn't make up its whole outer plane.", "The film is perfectly ordered, and none of its elements is let gather at a face. Its contact angle is only formal."], "work_of_adhesion_J_per_m2": 2.36, "work_to_part_J_per_m2": 2.36, "work_to_part_before_sides_relax_J_per_m2": 2.92, "work_to_part_by_PET_MAD_J_per_m2": 2.03, "given_back_as_sides_relax_J_per_m2": {"film": 0.32, "ceramic": 0.24}, "contact_angle_degrees": 55, "metal_surface_energy_J_per_m2": 1.5, "ceramic_surface_energy_mean_of_both_faces_J_per_m2": 3.29, "first_layer_above_highest_ceramic_atom_angstrom": 2.11, "first_layer_to_nearest_ceramic_atom": {"Al–Ta": {"least_angstrom": 2.63, "mean_angstrom": 2.83, "film_atoms": 15, "film_atoms_near_the_least": 12, "near_means_within_angstrom": 0.35}, "Al–N": {"least_angstrom": 1.99, "mean_angstrom": 2.85, "film_atoms": 15, "film_atoms_near_the_least": 4, "near_means_within_angstrom": 0.35}, "Sc–Ta": {"least_angstrom": 2.76, "mean_angstrom": 2.93, "film_atoms": 5, "film_atoms_near_the_least": 4, "near_means_within_angstrom": 0.35}, "Sc–N": {"least_angstrom": 2.3, "mean_angstrom": 2.62, "film_atoms": 5, "film_atoms_near_the_least": 3, "near_means_within_angstrom": 0.35}}, "in_the_top_angstrom_of_a_cell_of_the_bare_face": "3 N and 3 Ta", "area_angstrom2": 140.0, "film_principal_strains": [0.0315, -0.0582], "angle_as_laid_between_film_shortest_in_plane_bond_and_face_shortest_repeat_degrees": 0.0, "k_mesh": [4, 1, 1], "crystals": ["TaN is indexed in P-62m, with a = 5.189 Å, c = 2.904 Å, as DFT relaxed it. It started from the Crystallography Open Database's entry 2106407, which PET-MAD relaxed first.", "Al₃Sc is indexed in Pm-3m, with a = 4.079 Å, as DFT relaxed it. It started from the Materials Project's entry mp-2121, which PET-MAD relaxed first."], "structure_relaxed_by_PET_MAD": {"cell_angstrom": [[5.946, 0.0, 0.0], [2.564, 23.544, 0.0], [0.0, 0.0, 29.397]], "elements": ["Ta", "Ta", "Ta", "Ta", "N", "N", "N", "N", "N", "N", "N", "N", "N", "N", "N", "N", "Ta", "Ta", "Ta", "Ta", "Ta", "Ta", "Ta", "Ta", "Ta", "Ta", "Ta", "Ta", "N", "N", "N", "N", "N", "N", "N", "N", "N", "N", "N", "N", "Ta", "Ta", "Ta", "Ta", "Ta", "Ta", "Ta", "Ta", "Ta", "Ta", "Ta", "Ta", "N", "N", "N", "N", "N", "N", "N", "N", "N", "N", "N", "N", "Ta", "Ta", "Ta", "Ta", "Ta", "Ta", "Ta", "Ta", "Ta", "Ta", "Ta", "Ta", "N", "N", "N", "N", "N", "N", "N", "N", "N", "N", "N", "N", "Ta", "Ta", "Ta", "Ta", "Ta", "Ta", "Ta", "Ta", "Ta", "Ta", "Ta", "Ta", "N", "N", "N", "N", "N", "N", "N", "N", "N", "N", "N", "N", "Ta", "Ta", "Ta", "Ta", "Ta", "Ta", "Ta", "Ta", "Al", "Al", "Al", "Al", "Al", "Al", "Al", "Al", "Al", "Al", "Al", "Al", "Al", "Al", "Al", "Sc", "Sc", "Sc", "Sc", "Sc", "Al", "Al", "Al", "Al", "Al", "Al", "Al", "Al", "Al", "Al", "Al", "Al", "Al", "Al", "Al", "Sc", "Sc", "Sc", "Sc", "Sc", "Al", "Al", "Al", "Al", "Al", "Al", "Al", "Al", "Al", "Al", "Al", "Al", "Al", "Al", "Al", "Sc", "Sc", "Sc", "Sc", "Sc", "Al", "Al", "Al", "Al", "Al", "Al", "Al", "Al", "Al", "Al", "Al", "Al", "Al", "Al", "Al", "Sc", "Sc", "Sc", "Sc", "Sc"], "positions_angstrom": [[4.178, 4.462, 6.257], [3.333, 10.348, 6.257], [2.487, 16.235, 6.257], [7.588, 22.121, 6.257], [1.261, 1.68, 6.33], [6.362, 7.566, 6.33], [5.516, 13.452, 6.33], [4.671, 19.338, 6.33], [4.218, 2.735, 5.5], [3.372, 8.621, 5.5], [2.526, 14.507, 5.5], [7.627, 20.393, 5.5], [3.668, 0.062, 6.574], [2.823, 5.948, 6.574], [1.977, 11.834, 6.574], [7.078, 17.72, 6.574], [5.208, 1.657, 6.729], [4.363, 7.543, 6.729], [3.517, 13.429, 6.729], [2.672, 19.315, 6.729], [0.792, 5.702, 6.825], [5.893, 11.588, 6.825], [5.048, 17.474, 6.825], [4.202, 23.36, 6.825], [2.24, 2.652, 7.735], [1.394, 8.538, 7.735], [6.495, 14.424, 7.735], [5.65, 20.31, 7.735], [5.058, 5.81, 8.11], [4.213, 11.696, 8.11], [3.367, 17.582, 8.11], [8.468, 23.468, 8.11], [4.017, 1.968, 8.535], [3.172, 7.854, 8.535], [2.326, 13.741, 8.535], [7.427, 19.627, 8.535], [1.384, 4.321, 8.486], [6.485, 10.207, 8.486], [5.64, 16.093, 8.486], [4.794, 21.979, 8.486], [5.268, 3.783, 8.735], [4.422, 9.669, 8.735], [3.577, 15.555, 8.735], [2.731, 21.441, 8.735], [3.004, 5.746, 8.731], [2.158, 11.632, 8.731], [7.259, 17.519, 8.731], [6.414, 23.405, 8.731], [0.846, 0.976, 9.685], [5.946, 6.862, 9.685], [5.101, 12.748, 9.685], [4.255, 18.634, 9.685], [3.657, 4.232, 10.138], [2.818, 10.107, 10.147], [1.956, 16.0, 10.139], [7.07, 21.879, 10.151], [2.607, 0.352, 10.443], [1.76, 6.249, 10.469], [6.865, 12.125, 10.432], [6.011, 18.025, 10.472], [5.94, 2.627, 10.428], [5.088, 8.488, 10.471], [4.24, 14.392, 10.455], [3.402, 20.263, 10.494], [1.58, 4.1, 10.654], [6.687, 9.948, 10.652], [5.824, 15.865, 10.664], [4.992, 21.728, 10.677], [3.819, 2.146, 10.644], [2.98, 8.015, 10.694], [2.123, 13.918, 10.658], [7.235, 19.79, 10.698], [4.506, 5.235, 11.681], [3.694, 11.11, 11.678], [2.811, 16.986, 11.697], [7.962, 22.874, 11.682], [2.278, 2.631, 12.111], [1.42, 8.484, 12.161], [6.513, 14.396, 12.129], [5.674, 20.27, 12.188], [6.311, 4.589, 12.319], [5.499, 10.432, 12.306], [4.62, 16.357, 12.337], [3.809, 22.217, 12.375], [4.477, 1.029, 12.303], [3.623, 6.895, 12.429], [2.767, 12.806, 12.337], [7.88, 18.672, 12.413], [6.121, 2.437, 12.544], [5.24, 8.311, 12.65], [4.398, 14.193, 12.605], [3.556, 20.089, 12.695], [2.398, 0.51, 12.599], [1.538, 6.367, 12.657], [6.638, 12.271, 12.574], [5.773, 18.155, 12.654], [3.111, 3.615, 13.711], [2.33, 9.525, 13.681], [7.424, 15.367, 13.698], [6.576, 21.342, 13.698], [0.798, 0.916, 13.895], [5.863, 6.813, 14.082], [5.028, 12.634, 13.882], [4.146, 18.541, 14.154], [4.946, 2.915, 14.259], [4.097, 8.835, 14.443], [3.256, 14.587, 14.515], [2.383, 20.625, 14.435], [2.113, 5.237, 14.423], [1.371, 11.188, 14.264], [6.393, 16.99, 14.308], [5.689, 23.032, 14.341], [5.95, 4.691, 14.429], [5.279, 10.604, 14.407], [4.268, 16.424, 14.427], [3.598, 22.428, 14.512], [4.713, 0.849, 14.375], [3.732, 6.632, 14.599], [2.999, 12.481, 14.434], [2.051, 18.364, 14.542], [10.22, 14.239, 16.396], [7.083, 9.536, 16.601], [7.137, 28.392, 16.784], [9.896, 23.588, 16.927], [7.163, 18.828, 17.036], [5.532, 11.788, 16.893], [8.535, 7.194, 17.017], [8.464, 26.0, 16.452], [11.327, 21.267, 16.694], [8.652, 16.548, 16.792], [8.737, 11.73, 16.998], [6.098, 7.097, 16.018], [11.58, 25.855, 16.553], [8.368, 21.011, 16.477], [6.107, 16.524, 16.317], [7.282, 14.035, 16.762], [10.116, 9.273, 16.68], [10.201, 28.254, 16.692], [7.008, 23.479, 16.972], [10.292, 18.785, 16.418], [7.13, 15.77, 19.091], [10.201, 11.022, 19.169], [7.288, 6.313, 19.18], [7.005, 25.212, 19.157], [10.027, 20.455, 19.062], [8.675, 13.4, 19.181], [5.826, 8.684, 19.077], [11.476, 27.531, 19.124], [8.543, 22.826, 19.21], [5.612, 18.106, 19.129], [5.68, 13.408, 19.128], [8.748, 8.713, 19.18], [8.454, 27.55, 19.094], [11.43, 22.823, 19.182], [8.679, 18.12, 19.135], [10.128, 15.735, 19.127], [7.215, 11.055, 19.23], [4.326, 6.369, 19.214], [9.982, 25.21, 19.132], [7.046, 20.506, 19.178], [7.198, 12.642, 21.541], [10.253, 7.933, 21.541], [9.926, 26.769, 21.541], [7.035, 22.06, 21.541], [10.09, 17.351, 21.541], [5.671, 14.997, 21.541], [8.726, 10.288, 21.541], [8.398, 29.123, 21.541], [11.454, 24.414, 21.541], [8.562, 19.705, 21.541], [8.644, 14.997, 21.541], [5.752, 10.288, 21.541], [11.372, 29.123, 21.541], [8.48, 24.414, 21.541], [11.535, 19.705, 21.541], [10.172, 12.642, 21.541], [7.28, 7.933, 21.541], [6.953, 26.769, 21.541], [10.008, 22.06, 21.541], [7.116, 17.351, 21.541], [10.144, 14.212, 23.896], [7.253, 9.503, 23.896], [6.926, 28.338, 23.896], [9.981, 23.629, 23.896], [7.089, 18.921, 23.896], [5.725, 11.857, 23.896], [8.78, 7.148, 23.896], [8.453, 25.984, 23.896], [11.508, 21.275, 23.896], [8.617, 16.566, 23.896], [8.698, 11.857, 23.896], [5.807, 7.148, 23.896], [11.426, 25.984, 23.896], [8.535, 21.275, 23.896], [5.643, 16.566, 23.896], [7.171, 14.212, 23.896], [10.226, 9.503, 23.896], [9.899, 28.338, 23.896], [7.007, 23.629, 23.896], [10.062, 18.921, 23.896]]}, "structure_relaxed_by_DFT": {"cell_angstrom": [[5.946, 0.0, 0.0], [2.564, 23.544, 0.0], [0.0, 0.0, 29.397]], "elements": ["Ta", "Ta", "Ta", "Ta", "N", "N", "N", "N", "N", "N", "N", "N", "N", "N", "N", "N", "Ta", "Ta", "Ta", "Ta", "Ta", "Ta", "Ta", "Ta", "Ta", "Ta", "Ta", "Ta", "N", "N", "N", "N", "N", "N", "N", "N", "N", "N", "N", "N", "Ta", "Ta", "Ta", "Ta", "Ta", "Ta", "Ta", "Ta", "Ta", "Ta", "Ta", "Ta", "N", "N", "N", "N", "N", "N", "N", "N", "N", "N", "N", "N", "Ta", "Ta", "Ta", "Ta", "Ta", "Ta", "Ta", "Ta", "Ta", "Ta", "Ta", "Ta", "N", "N", "N", "N", "N", "N", "N", "N", "N", "N", "N", "N", "Ta", "Ta", "Ta", "Ta", "Ta", "Ta", "Ta", "Ta", "Ta", "Ta", "Ta", "Ta", "N", "N", "N", "N", "N", "N", "N", "N", "N", "N", "N", "N", "Ta", "Ta", "Ta", "Ta", "Ta", "Ta", "Ta", "Ta", "Al", "Al", "Al", "Al", "Al", "Al", "Al", "Al", "Al", "Al", "Al", "Al", "Al", "Al", "Al", "Sc", "Sc", "Sc", "Sc", "Sc", "Al", "Al", "Al", "Al", "Al", "Al", "Al", "Al", "Al", "Al", "Al", "Al", "Al", "Al", "Al", "Sc", "Sc", "Sc", "Sc", "Sc", "Al", "Al", "Al", "Al", "Al", "Al", "Al", "Al", "Al", "Al", "Al", "Al", "Al", "Al", "Al", "Sc", "Sc", "Sc", "Sc", "Sc", "Al", "Al", "Al", "Al", "Al", "Al", "Al", "Al", "Al", "Al", "Al", "Al", "Al", "Al", "Al", "Sc", "Sc", "Sc", "Sc", "Sc"], "positions_angstrom": [[4.178, 4.462, 6.257], [3.333, 10.348, 6.257], [2.487, 16.235, 6.257], [7.588, 22.121, 6.257], [1.261, 1.68, 6.33], [6.362, 7.566, 6.33], [5.516, 13.452, 6.33], [4.671, 19.338, 6.33], [4.218, 2.735, 5.5], [3.372, 8.621, 5.5], [2.526, 14.507, 5.5], [7.627, 20.393, 5.5], [3.668, 0.062, 6.574], [2.823, 5.948, 6.574], [1.977, 11.834, 6.574], [7.078, 17.72, 6.574], [5.208, 1.657, 6.729], [4.363, 7.543, 6.729], [3.517, 13.429, 6.729], [2.672, 19.315, 6.729], [0.792, 5.702, 6.825], [5.893, 11.588, 6.825], [5.048, 17.474, 6.825], [4.202, 23.36, 6.825], [2.24, 2.652, 7.735], [1.394, 8.538, 7.735], [6.495, 14.424, 7.735], [5.65, 20.31, 7.735], [5.058, 5.81, 8.11], [4.213, 11.696, 8.11], [3.367, 17.582, 8.11], [8.468, 23.468, 8.11], [4.017, 1.968, 8.535], [3.172, 7.854, 8.535], [2.326, 13.741, 8.535], [7.427, 19.627, 8.535], [1.384, 4.321, 8.486], [6.485, 10.207, 8.486], [5.64, 16.093, 8.486], [4.794, 21.979, 8.486], [5.268, 3.783, 8.735], [4.422, 9.669, 8.735], [3.577, 15.555, 8.735], [2.731, 21.441, 8.735], [3.004, 5.746, 8.731], [2.158, 11.632, 8.731], [7.259, 17.519, 8.731], [6.414, 23.405, 8.731], [0.846, 0.976, 9.685], [5.946, 6.862, 9.685], [5.101, 12.748, 9.685], [4.255, 18.634, 9.685], [3.648, 4.226, 10.115], [2.802, 10.094, 10.11], [1.953, 15.996, 10.119], [7.064, 21.868, 10.122], [2.616, 0.343, 10.441], [1.768, 6.239, 10.468], [6.87, 12.115, 10.434], [6.017, 18.011, 10.473], [5.928, 2.63, 10.44], [5.078, 8.496, 10.475], [4.23, 14.398, 10.46], [3.394, 20.273, 10.495], [1.576, 4.098, 10.651], [6.677, 9.942, 10.647], [5.821, 15.863, 10.66], [4.99, 21.724, 10.668], [3.808, 2.141, 10.644], [2.97, 8.01, 10.684], [2.116, 13.91, 10.648], [7.228, 19.782, 10.687], [4.511, 5.242, 11.656], [3.694, 11.109, 11.629], [2.832, 16.998, 11.662], [7.972, 22.877, 11.644], [2.261, 2.609, 12.1], [1.401, 8.468, 12.13], [6.503, 14.37, 12.096], [5.665, 20.254, 12.157], [6.316, 4.589, 12.327], [5.492, 10.442, 12.305], [4.624, 16.349, 12.349], [3.817, 22.221, 12.357], [4.489, 1.03, 12.293], [3.619, 6.909, 12.412], [2.777, 12.8, 12.314], [7.88, 18.68, 12.391], [6.107, 2.432, 12.541], [5.232, 8.318, 12.634], [4.397, 14.188, 12.585], [3.556, 20.09, 12.669], [2.417, 0.499, 12.581], [1.533, 6.364, 12.644], [6.649, 12.266, 12.56], [5.772, 18.148, 12.644], [3.122, 3.616, 13.692], [2.329, 9.52, 13.641], [7.429, 15.372, 13.652], [6.574, 21.332, 13.666], [0.81, 0.92, 13.859], [5.865, 6.822, 14.051], [5.025, 12.644, 13.837], [4.159, 18.545, 14.1], [4.973, 2.926, 14.23], [4.13, 8.877, 14.397], [3.283, 14.63, 14.392], [2.413, 20.651, 14.379], [2.123, 5.255, 14.395], [1.393, 11.206, 14.212], [6.433, 17.016, 14.283], [5.718, 23.048, 14.286], [5.96, 4.707, 14.42], [5.296, 10.647, 14.386], [4.326, 16.447, 14.459], [3.622, 22.46, 14.484], [4.734, 0.868, 14.386], [3.743, 6.654, 14.568], [3.007, 12.505, 14.414], [2.082, 18.396, 14.51], [10.292, 14.227, 16.421], [7.139, 9.554, 16.573], [7.128, 28.407, 16.776], [9.908, 23.611, 16.946], [7.209, 18.844, 17.028], [5.643, 11.818, 16.936], [8.587, 7.195, 17.023], [8.459, 26.005, 16.562], [11.34, 21.29, 16.657], [8.668, 16.587, 16.793], [8.821, 11.769, 16.993], [6.135, 7.128, 15.997], [11.54, 25.861, 16.486], [8.36, 21.051, 16.421], [6.104, 16.577, 16.395], [7.338, 14.078, 16.735], [10.162, 9.307, 16.652], [10.202, 28.287, 16.682], [6.994, 23.485, 16.97], [10.304, 18.82, 16.441], [7.184, 15.793, 19.102], [10.252, 11.028, 19.183], [7.329, 6.328, 19.201], [7.019, 25.246, 19.158], [10.064, 20.498, 19.065], [8.732, 13.422, 19.195], [5.876, 8.69, 19.079], [11.503, 27.552, 19.124], [8.571, 22.86, 19.222], [5.671, 18.134, 19.142], [5.739, 13.43, 19.152], [8.781, 8.719, 19.18], [8.48, 27.579, 19.113], [11.458, 22.857, 19.219], [8.687, 18.151, 19.154], [10.174, 15.769, 19.104], [7.27, 11.071, 19.199], [4.37, 6.385, 19.197], [9.999, 25.246, 19.133], [7.081, 20.552, 19.142], [7.238, 12.67, 21.541], [10.294, 7.961, 21.541], [9.966, 26.796, 21.541], [7.075, 22.088, 21.541], [10.13, 17.379, 21.541], [5.711, 15.024, 21.541], [8.766, 10.315, 21.541], [8.439, 29.151, 21.541], [11.494, 24.442, 21.541], [8.602, 19.733, 21.541], [8.684, 15.024, 21.541], [5.793, 10.315, 21.541], [11.412, 29.151, 21.541], [8.52, 24.442, 21.541], [11.576, 19.733, 21.541], [10.212, 12.67, 21.541], [7.32, 7.961, 21.541], [6.993, 26.796, 21.541], [10.048, 22.088, 21.541], [7.157, 17.379, 21.541], [10.184, 14.24, 23.896], [7.293, 9.531, 23.896], [6.966, 28.366, 23.896], [10.021, 23.657, 23.896], [7.129, 18.948, 23.896], [5.766, 11.885, 23.896], [8.82, 7.176, 23.896], [8.493, 26.012, 23.896], [11.548, 21.303, 23.896], [8.657, 16.594, 23.896], [8.739, 11.885, 23.896], [5.847, 7.176, 23.896], [11.466, 26.012, 23.896], [8.575, 21.303, 23.896], [5.684, 16.594, 23.896], [7.211, 14.24, 23.896], [10.266, 9.531, 23.896], [9.939, 28.366, 23.896], [7.048, 23.657, 23.896], [10.103, 18.948, 23.896]]}, "notes_on_the_results": {"warnings": ["By PET-MAD's energies of known phases, these two would react, by 0.23 eV an atom. This is their contact before any new phase has grown."]}, "run_times": ["search of a film's placings with PET-MAD (200 atoms): 152 s on 16 vCPUs (Intel Xeon).", "r²SCAN+rVV10 relaxation of a slab, 5 runs (80 to 200 atoms): 42 to 478 s each on 16 vCPUs (AMD EPYC, Intel Xeon)."]}